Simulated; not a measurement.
{"formula": "KSF5", "space_group": "Cc", "property": "electric field gradients and quadrupole couplings", "method": {"name": "r²SCAN", "program": "dft", "known_error": "In our tests on 74 crystals, 83 quadrupole couplings of various elements lay typically 10% from the measured ones, and within 25% four times in five, though small ones can be far off."}, "notes": ["The gradients are for atoms at rest. Vzz is the tensor's principal value of largest size. A coupling is the size of eQVzz/h, for the isotope's tabulated quadrupole moment Q (Stone, IAEA, INDC(NDS)-0833, 2021). A site's number counts its element's sites in the structure's order.", "The remaining notes are on the crystal's structure and ground state.", "The gap of a halide in r²SCAN is typically 25 to 35% too narrow, by our tests."], "caution": "The crystal's structure or ground state is in some doubt; see the notes after the results.", "structure": {"cell": {"a": 8.011, "b": 6.029, "c": 9.327, "beta": 106.54}, "sites": [["K", "4a", 0, 0.0479, 0], ["S", "4a", 0.0089, 0.4971, 0.2424], ["F", "4a", 0.0818, 0.2296, 0.299], ["F", "4a", 0.1734, 0.3912, 0.8914], ["F", "4a", 0.3237, 0.1208, 0.6171], ["F", "4a", 0.402, 0.0214, 0.8614], ["F", "4a", 0.4157, 0.263, 0.2055]], "relaxed_in": "r²SCAN", "starting_structure": "a calculated one from the Alexandria database"}, "values": {"sites": {"K": {"Vzz_1e21_V_per_m2": 0.8, "asymmetry": 0.61, "Vzz_axis": "at 64° to its shortest bond (to F)", "isotope": "39K", "quadrupole_coupling_size_MHz": 1.17, "highest_NQR_line_MHz": 0.621}, "S": {"Vzz_1e21_V_per_m2": -14.6, "asymmetry": 0.01, "isotope": "33S", "quadrupole_coupling_size_MHz": 24.5, "highest_NQR_line_MHz": 12.3}, "F1": {"Vzz_1e21_V_per_m2": 19.0, "asymmetry": 0.07}, "F2": {"Vzz_1e21_V_per_m2": 19.0, "asymmetry": 0.11}, "F3": {"Vzz_1e21_V_per_m2": 19.0, "asymmetry": 0.11}, "F4": {"Vzz_1e21_V_per_m2": 28.5, "asymmetry": 0.02}, "F5": {"Vzz_1e21_V_per_m2": 18.7, "asymmetry": 0.05}}}, "ground_state": {"method": "r²SCAN", "program": "dft", "energy_above_hull_meV_per_atom": 9, "magnetic_order": "none"}, "notes_on_the_results": {"notes": ["The remaining notes are on the crystal's structure and ground state.", "The crystal lies 9 meV per atom above another structure of this formula, one built by analogy with a form of RbSF₅, in space group Pnma."]}, "run_times": {"this_property": ["r²SCAN single point with electric field gradients (14 atoms, 192 k-points): 38 s on 4 vCPUs (Intel Xeon)."]}}